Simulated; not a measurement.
{"formula": "Ra2FePuO6", "space_group": "Fm-3m", "property": "magnetic ground state among collinear orders", "method": {"name": "r²SCAN+U (U = 2.5 eV on Fe)", "program": "dft", "known_error": "On oxides and halides with a U in our tests, it told rightly whether a magnet has a net moment or is an antiferromagnet in 158 of 184, missed measured ordered moments by 0.3 μB on average, and gave an order to 10 of 11 that really have none."}, "notes": ["The moments are spins alone, and a site's is that within a sphere whose radius is about 0.4 of its atom's shortest bond.", "The values with spin–orbit coupling rest on a further run, with no atom moved and the spins started along c. All the others leave it out. A small change in an actinide's spin doesn't show that the coupling matters little.", "Nearly all the compounds of Ra from which the hull is built are copies of like elements' compounds, so a missing competing phase is likelier than usual.", "A partly filled 5f shell has several states in r²SCAN, and a calculation can end in one that is up to 0.1 eV per atom above the lowest, with another gap and another ranking of the magnetic orders.", "The moments on plutonium are the spins alone, without the orbital moment, which opposes the spin and is usually as large or larger. The real moments on plutonium, and their order, may be quite different, or they may vanish.", "The fillings of the 5f orbitals in these states weren't compared, so some of the difference between them may not be a coupling of the spins.", "r²SCAN puts the filled 5f levels of plutonium too high and the empty ones too low, so the real gap may be much wider than r²SCAN's, as it was by 1.5 to 2 eV in our tests of three dioxides."], "caution": "Some of these results are doubtful; see the notes after them.", "values": {"magnetic_order": "ferromagnetic", "kind_of_order_is_decided_in_this_method": true, "net_moment_μB_per_formula_unit": 8.0, "magnetisation_T": 0.62, "site_moments_μB": {"Fe": 3.99, "Pu": 3.0, "O": 0.04}, "with_spin_orbit": {"sizes_of_spin_moments_μB": {"Fe": 3.99, "Pu": 2.82}, "net_spin_moment_μB_per_formula_unit": 7.84}, "without_it_on_the_same_k_points": {"sizes_of_spin_moments_μB": {"Fe": 3.99, "Pu": 3.0}, "net_spin_moment_μB_per_formula_unit": 8.0}, "list_of_orders_from_another_structure_or_filling": [{"order": "parallel spins", "energy_meV_per_magnetic_atom": 0}, {"order": "spins opposed in 1/3 of the Fe–Pu pairs at 4.22 Å", "energy_meV_per_magnetic_atom": 27}, {"order": "spins opposed in 2/3 of the Fe–Pu pairs at 4.22 Å", "energy_meV_per_magnetic_atom": 48}, {"order": "Fe opposed to Pu (spins opposed in all of the Fe–Pu pairs at 4.22 Å)", "energy_meV_per_magnetic_atom": 90}]}, "structure": {"cell": {"a": 8.431}, "sites": [["Ra", "8c", 0.25, 0.25, 0.25], ["Fe", "4a", 0, 0, 0], ["Pu", "4b", 0.5, 0.5, 0.5], ["O", "24e", 0.2446, 0, 0]], "relaxed_in": "r²SCAN+U (U = 2.5 eV on Fe)", "starting_structure": "a guess, made by putting other elements into another crystal's structure, with its cell estimated from like compounds, by learned potentials and a fit to DFT's volumes"}, "ground_state": {"method": "r²SCAN+U", "program": "dft", "energy_above_hull_meV_per_atom": 0}, "notes_on_the_results": {"notes": ["By their coarse meshes of k-points, the list's energies can be several meV off.", "The runs in the list of orders had another structure, spin state or filling of the orbitals than the ground state, so their energies don't measure the coupling of its spins.", "The pairs that O bridges at over 140° are Fe–O–Pu at 4.22 Å (180°).", "This is the lowest state found from 17 collinear starts. The list's distances and energies, per Fe or Pu atom, are from rougher runs with fewer k-points, on one structure close to the final one. With the two compared states relaxed and with the full k-points, the best other state lies 20 meV per Fe or Pu atom higher.", "Parallel spins gain 173 meV per Fe or Pu atom on leaving the crystal's symmetry, under which the electrons share a degenerate level's orbitals equally. That comes from filling some of those orbitals rather than others, together with the distortion, and mostly from the filling if the atoms hardly move."]}}